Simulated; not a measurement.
{"formula": "BaSr3Cu2Co2O12", "space_group": "Cmm2", "property": "magnetic ground state among collinear orders", "method": {"name": "r²SCAN+U (U = 2.3 eV on Co)", "program": "dft", "known_error": "On oxides and halides with a U in our tests, it told rightly whether a magnet has a net moment or is an antiferromagnet in 158 of 184, missed measured ordered moments by 0.3 μB on average, and gave an order to 10 of 11 that really have none. Its competing phases and elements may have used any of our builds. Put on one zero, their energies agreed within 0.13 meV per atom in nine of ten, but about one magnetic run in fifty ended in another state."}, "notes": ["The moments are spins alone, and a site's is that within a sphere whose radius is about 0.4 of its atom's shortest bond.", "A label such as Cu1 counts that element's sites, in the structure's order."], "caution": "Some of these results are doubtful; see the notes after them.", "values": {"magnetic_order": "antiferromagnetic", "kind_of_order_is_decided_in_this_method": true, "net_moment_μB_per_formula_unit": 0.0, "site_moments_μB": {"Cu1": [0.06, -0.06], "Cu2": [0.44, -0.44], "Cu3": [0.09, -0.09], "Co1": [2.51, -2.51], "Co2": [2.38, -2.38], "Co3": [2.51, -2.51], "O1": [0.05, -0.05], "O3": [0.26, -0.26], "O4": [0.13, -0.13], "O5": [0.06, -0.06], "O6": [0.09, -0.09], "O7": [0.17, -0.17], "O8": [0.14, -0.14], "O9": [0.04, -0.04], "O10": [0.13, -0.13]}, "list_of_orders": [{"order": "the ground state's order (spins opposed in none of the Co1–Co2 pairs at 3.83 Å, none of the Co2–Co3 pairs at 3.86 Å and all of the Co1–Co2 pairs at 3.94 Å)", "energy_meV_per_magnetic_atom": -19.6}, {"order": "spins opposed in all of the Co1–Co2 pairs at 3.83 Å, none of the Co2–Co3 pairs at 3.86 Å and none of the Co1–Co2 pairs at 3.94 Å", "energy_meV_per_magnetic_atom": -10.8}, {"order": "parallel spins on Co1, Co2 and Co3 with Cu2 opposed (0.3 μB on only 3/4 of the Cu)", "energy_meV_per_magnetic_atom": 0}, {"order": "spins opposed in all of the Co1–Co2 pairs at 3.83 Å, all of the Co2–Co3 pairs at 3.86 Å and all of the Co1–Co2 pairs at 3.94 Å", "energy_meV_per_magnetic_atom": 88}]}, "structure": {"cell": {"a": 10.885, "b": 10.906, "c": 7.795}, "sites": [["Ba", "4d", 0.2489, 0, 0.0003], ["Sr", "4d", 0.2466, 0, 0.4918], ["Sr", "4e", 0, 0.2475, 0.003], ["Sr", "4e", 0, 0.2475, 0.493], ["Cu", "2a", 0, 0, 0.2481], ["Cu", "2a", 0, 0, 0.7458], ["Cu", "4c", 0.25, 0.25, 0.248], ["Co", "2b", 0, 0.5, 0.2482], ["Co", "2b", 0, 0.5, 0.7396], ["Co", "4c", 0.25, 0.25, 0.7436], ["O", "2a", 0, 0, 0.4983], ["O", "2a", 0, 0, 0.9964], ["O", "2b", 0, 0.5, 0.0156], ["O", "2b", 0, 0.5, 0.4845], ["O", "4c", 0.25, 0.25, 0.4923], ["O", "4c", 0.25, 0.25, 1.0014], ["O", "8f", 0.1187, 0.3784, 0.742], ["O", "8f", 0.1225, 0.3745, 0.254], ["O", "8f", 0.1225, 0.1269, 0.2542], ["O", "8f", 0.1286, 0.1318, 0.7426]], "relaxed_in": "r²SCAN+U (U = 2.3 eV on Co)", "starting_structure": "a calculated one from the Materials Project"}, "ground_state": {"method": "r²SCAN+U", "program": "dft", "energy_above_hull_meV_per_atom": 130}, "notes_on_the_results": {"notes": ["By their coarse meshes of k-points, the list's energies can be several meV off.", "Spins are parallel out to 3.85 Å, and opposed in all of the Co1–Co2 pairs at 3.96 Å and in none of the Co3–Co3 pairs at 5.45 Å. The spins form (001) layers 3.9 Å apart, two up and two down. The pairs that O bridges at over 140° are Co–O–Co at 3.83 Å (180°) and 3.85 Å (179°), all parallel; Co–O–Cu at 3.85 Å (178°), all opposed; and Co–O–Co at 3.96 Å (180°), all opposed.", "This is the lowest state found from 50 collinear starts. The list's distances and energies, per Co, are from rougher runs with fewer k-points, on the structure relaxed from parallel spins. With the two compared states relaxed and with the full k-points, this state lies 24 meV per Co below the state whose large Co spins are parallel. The list leaves out further states, from +39 up.", "The electrons with a U may settle in several states, and this is the lowest that a search found in this cell.", "The crystal comes out as a metal with its U, which suits insulators: a U favours moments, and an order of charges or orbitals that would open a gap can be missed."]}}